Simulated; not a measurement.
{"formula": "MgAg4Ga4", "space_group": "C2/m", "property": "Bader charges", "method": {"name": "r²SCAN, with Bader's analysis of the density", "program": "our DFT code", "known_error": "In our tests on over 100 crystals, our DFT code's and VASP's mean charges of an element differed by 0.01 e in the median, and by about 0.3 e at most, in perchlorates, where our DFT code's match a calculation with all the electrons."}, "notes": ["Sites are numbered by element in the order of the structure's list, and are given only where an element's atoms differ by 0.05 e or more.", "A Bader charge is not an oxidation state: in a salt it's usually smaller, and in an alloy it also counts how the atoms share the space.", "Our own script averages the atoms' charges, and gives any maximum of the density on a bond between two like atoms of a non-metal or metalloid to those atoms.", "Electrons between the atoms, as in an electride, count as an atom's unless the density has a maximum there."], "values": {"mean_charges_e": {"Mg": 1.58, "Ag": -0.39, "Ga": 0.0}, "charges_of_unlike_sites_e": {"Ag1": -0.22, "Ag2": -0.56, "Ga1": 0.12, "Ga2": -0.13}, "mean_basin_volumes_Å3": {"Mg": 6.1, "Ag": 20.7, "Ga": 17.8}}, "structure": {"cell": {"a": 9.088, "b": 4.127, "c": 8.592, "beta": 95.82}, "sites": [["Mg", "2a", 0, 0, 0], ["Ag", "4i", 0.0812, 0, 0.6608], ["Ag", "4i", 0.3182, 0, 0.1049], ["Ga", "4i", 0.213, 0, 0.3947], ["Ga", "4i", 0.3842, 0, 0.7875]], "relaxed_in": "r²SCAN", "starting_structure": "a calculated one from the Alexandria database"}, "ground_state": {"method": "r²SCAN", "program": "our DFT code", "energy_above_hull_meV_per_atom": 76, "magnetic_order": "none"}, "run_times": {"this_property": ["Our DFT code, r²SCAN single point with Bader charges (9 atoms, 576 k-points): 16 s on 16 vCPUs (AMD EPYC)."]}}